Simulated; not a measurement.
{"formula": "Ca2In5Bi5", "space_group": "C2/m", "property": "electric field gradients and quadrupole couplings", "method": {"name": "r²SCAN+rVV10", "program": "dft", "known_error": "In our tests on 74 crystals, 83 quadrupole couplings of various elements lay typically 10% from the measured ones, and within 25% four times in five, though small ones can be far off."}, "notes": ["The gradients are for atoms at rest. Vzz is the tensor's principal value of largest size. A coupling is the size of eQVzz/h, for the isotope's tabulated quadrupole moment Q (Stone, IAEA, INDC(NDS)-0833, 2021, and for Bi arXiv:2503.19488). A site's number counts its element's sites in the structure's order. The gradients are calculated with harder PAW data than usual, which can change the gradients at elements other than Bi by about a tenth.", "Spin–orbit coupling is left out, which can move the gradients at and beside In and Bi. In our tests it moved some heavy elements' by next to nothing, and Bi's in Bi₂Se₃ by over half."], "caution": "Some of these results are doubtful; see the notes after them.", "values": {"sites": {"Ca": {"Vzz_1e21_V_per_m2": 0.8, "asymmetry": 0.36, "isotope": "43Ca", "quadrupole_coupling_size_MHz": 0.791, "highest_NQR_line_MHz": 0.167}, "In1": {"Vzz_1e21_V_per_m2": -18.5, "asymmetry": 0.33, "isotope": "115In", "quadrupole_coupling_size_MHz": 345, "highest_NQR_line_MHz": 57.0}, "In2": {"Vzz_1e21_V_per_m2": -15.6, "asymmetry": 0.38, "isotope": "115In", "quadrupole_coupling_size_MHz": 292, "highest_NQR_line_MHz": 48.1}, "In3": {"Vzz_1e21_V_per_m2": 9.28, "asymmetry": 0.84, "isotope": "115In", "quadrupole_coupling_size_MHz": 173, "highest_NQR_line_MHz": 27.2}, "Bi1": {"Vzz_1e21_V_per_m2": 77.5, "asymmetry": 0.53, "Vzz_axis": "along c", "isotope": "209Bi", "quadrupole_coupling_size_MHz": 790, "highest_NQR_line_MHz": 129}, "Bi2": {"Vzz_1e21_V_per_m2": 18.2, "asymmetry": 0.17, "Vzz_axis": "at 22° to its shortest bond (to In)", "isotope": "209Bi", "quadrupole_coupling_size_MHz": 186, "highest_NQR_line_MHz": 30.9}, "Bi3": {"Vzz_1e21_V_per_m2": -41.0, "asymmetry": 0.95, "Vzz_axis": "at 76° to its shortest bond (to In)", "isotope": "209Bi", "quadrupole_coupling_size_MHz": 418, "highest_NQR_line_MHz": 64.3}}}, "structure": {"cell": {"a": 17.221, "b": 4.454, "c": 11.365, "beta": 123.84}, "sites": [["Ca", "4i", 0.1596, 0, 0.5242], ["In", "2a", 0, 0, 0], ["In", "4i", 0.0782, 0, 0.7507], ["In", "4i", 0.1977, 0, 0.2518], ["Bi", "2d", 0, 0.5, 0.5], ["Bi", "4i", 0.2843, 0, 0.9134], ["Bi", "4i", 0.4489, 0, 0.7519]], "relaxed_in": "r²SCAN+rVV10", "starting_structure": "a calculated one from the Alexandria database"}, "ground_state": {"method": "r²SCAN+rVV10", "program": "dft", "energy_above_hull_meV_per_atom": 108, "magnetic_order": "none"}, "notes_on_the_results": {"notes": ["By Löwdin's projections, Bi1's p orbital along the axis of Vzz holds 0.90 electrons, and the two across it 1.26 each on average; Bi2's p orbital along the axis of Vzz holds 0.98 electrons, and the two across it 1.07 each on average; Bi3's p orbital along the axis of Vzz holds 1.24 electrons, and the two across it 1.00 each on average. These counts move charge from anions to cations, so they compare only between sites with like neighbours, and to about 0.03 electron. In our tests such counts followed large changes of a gradient, but not always those of about 10%.", "At Ca, In1, In2 and In3, a coarser mesh of k-points may change the gradient by up to a quarter, or by 0.04 × 10²¹ V/m² where it is small.", "Where the asymmetry is near 1, Vzz's sign and axis say little.", "The remaining notes are on the crystal's structure and ground state.", "The crystal's relaxation moved far from the starting structure."]}, "run_times": {"this_property": ["r²SCAN+rVV10 single point with electric field gradients, 2 runs (12 atoms, 800 eV cutoff): 62 s (288 k-points) and 1.8 min (576 k-points) on 16 vCPUs (Intel Xeon).", "r²SCAN+rVV10 single point (12 atoms, 288 k-points): 33 s on 16 vCPUs (Intel Xeon).", "Together these used 54 vCPU-minutes."]}}